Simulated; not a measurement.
{"formula": "CdAl2SeS3", "space_group": "P1", "property": "phonon spectrum", "method": {"name": "harmonic phonons by finite displacements in r²SCAN", "program": "The DFT code for the forces and phonopy 4.13 for the dynamical matrices, with our own scripts for the force constants, their interpolation and the sums", "known_error": "In our tests of r²SCAN on insulators without moments, the highest optical frequency at Γ, without any longitudinal shift, was typically 1.3% from the measured one (91 crystals) and the entropy at 298 K 1.2% (62), with nine in ten within about 6 and 4%, but one soft polar mode was 30% too low. Those tests had phonopy's usual interpolation, and not this one, which hasn't been tested against measurement. It's least sure for the softest sound waves, which it can make too stiff or too soft, and so for the displacements, above all in layers, chains or molecules."}, "notes": ["The force constants are from frozen waves at 8 distinct wavevectors, on a superlattice that is at least 11 Å across.", "The LO–TO splitting is from Born charges and ε∞ found by perturbation theory with r²SCAN.", "The optical frequencies at Γ are without the shift of the longitudinal modes.", "The sums over the modes are given whether or not the crystal survives to each temperature, and leave out anharmonicity and thermal expansion.", "An instability between the calculated wavevectors could be missed, as could a weak one to a uniform strain.", "The Debye temperature is that of a Debye spectrum with the same mean frequency, and can lie far from the usual one, which rests on the sound waves.", "Wavevectors q are in the reciprocal axes of the conventional cell.", "The remaining notes are on the crystal's structure and ground state.", "The gap in r²SCAN is typically 20 to 30% too narrow, by our tests."], "structure": {"cell": {"a": 5.623, "b": 5.688, "c": 6.467, "alpha": 115, "beta": 115.12, "gamma": 90.73}, "sites": [["Cd", "1a", 0, 0, 0], ["Al", "1a", 0.5072, 0.4924, 1.0004], ["Al", "1a", 0.7615, 0.2574, 0.5093], ["Se", "1a", 0.4109, 0.8642, 0.285], ["S", "1a", 0.1349, 0.1506, 0.7373], ["S", "1a", 0.6126, 0.5847, 0.7377], ["S", "1a", 0.8573, 0.3916, 0.2651]], "relaxed_in": "r²SCAN", "starting_structure": "a calculated one from the Open Quantum Materials Database"}, "values": {"has_imaginary_modes": false, "highest_frequency_cm-1": 492, "optical_frequencies_at_gamma_cm-1": [77, 87, 92, 156, 164, 184, 192, 206, 247, 266, 292, 307, 379, 392, 422, 430, 439, 443], "highest_longitudinal_frequency_at_gamma_cm-1": 492, "frequencies_at_zone_boundary_cm-1": {"q = (0, 1/2, 1/2)": [43, 70, 73, 78, 94, 126, 145, 160, 174, 186, 226, 236, 245, 296, 299, 379, 392, 428, 442, 460, 468], "q = (1/2, 0, 1/2)": [46, 72, 75, 78, 107, 113, 133, 160, 178, 188, 214, 228, 270, 288, 307, 378, 395, 429, 438, 460, 468], "q = (1/2, 0, 0)": [47, 67, 74, 80, 103, 117, 145, 152, 176, 184, 218, 238, 261, 282, 311, 372, 406, 431, 439, 453, 465], "q = (0, 1/2, 0)": [48, 68, 78, 82, 99, 107, 144, 150, 174, 191, 212, 233, 268, 301, 309, 370, 414, 430, 433, 441, 470], "q = (1/2, 1/2, 0)": [52, 57, 63, 84, 101, 118, 119, 146, 184, 199, 225, 237, 253, 293, 314, 374, 405, 433, 441, 449, 457], "q = (1/2, 1/2, 1/2)": [52, 57, 63, 75, 99, 119, 127, 160, 176, 185, 221, 237, 274, 297, 300, 370, 406, 428, 442, 455, 460], "q = (0, 0, 1/2)": [56, 59, 65, 94, 109, 123, 141, 148, 164, 180, 215, 246, 249, 288, 311, 370, 421, 429, 454, 458, 467]}, "dispersion_cm-1": {"(ζ, 0, 0)": {"ζ = 0": [0, 0, 0, 80, 87, 95, 158, 164, 184, 193, 210, 249, 266, 293, 308, 385, 392, 427, 435, 440, 484], "ζ = 1/8*": [19, 26, 36, 79, 88, 97, 157, 161, 180, 193, 212, 248, 265, 291, 308, 381, 396, 426, 437, 441, 482], "ζ = 1/4*": [36, 48, 63, 78, 93, 103, 151, 157, 175, 191, 215, 245, 264, 286, 309, 377, 401, 428, 438, 446, 476], "ζ = 3/8*": [45, 62, 74, 78, 101, 112, 146, 154, 174, 187, 217, 241, 262, 283, 311, 373, 405, 430, 439, 451, 469], "ζ = 1/2": [47, 67, 74, 80, 103, 117, 145, 152, 176, 184, 218, 238, 261, 282, 311, 372, 406, 431, 439, 453, 465]}, "(0, ζ, 0)": {"ζ = 0": [0, 0, 0, 78, 90, 93, 156, 164, 186, 193, 206, 249, 267, 293, 318, 379, 406, 427, 435, 439, 469], "ζ = 1/8*": [20, 26, 36, 78, 90, 94, 153, 162, 186, 192, 207, 247, 267, 293, 317, 377, 407, 427, 435, 439, 469], "ζ = 1/4*": [36, 48, 63, 79, 92, 97, 145, 158, 182, 190, 208, 243, 268, 294, 316, 374, 410, 428, 435, 440, 470], "ζ = 3/8*": [45, 63, 76, 80, 97, 104, 141, 154, 177, 190, 210, 237, 268, 298, 313, 371, 413, 429, 434, 441, 470], "ζ = 1/2": [48, 68, 78, 82, 99, 107, 144, 150, 174, 191, 212, 233, 268, 301, 309, 370, 414, 430, 433, 441, 470]}, "(0, 0, ζ)": {"ζ = 0": [0, 0, 0, 77, 87, 94, 156, 164, 186, 192, 211, 247, 269, 295, 314, 384, 401, 422, 430, 443, 479], "ζ = 1/8*": [23, 23, 33, 78, 88, 95, 154, 163, 183, 191, 212, 247, 267, 292, 314, 381, 405, 423, 434, 445, 478], "ζ = 1/4*": [42, 43, 57, 82, 92, 102, 148, 157, 176, 187, 214, 247, 261, 289, 313, 375, 412, 426, 442, 449, 474], "ζ = 3/8*": [53, 56, 65, 90, 101, 117, 143, 151, 168, 183, 215, 246, 253, 288, 312, 371, 418, 428, 450, 455, 470], "ζ = 1/2": [56, 59, 65, 94, 109, 123, 141, 148, 164, 180, 215, 246, 249, 288, 311, 370, 421, 429, 454, 458, 467]}}, "density_of_states": {"bin_width_cm-1": 25, "percent_of_modes": [0, 4, 10, 8, 6, 6, 5, 9, 4, 5, 4, 5, 5, 0, 3, 3, 4, 11, 7, 1]}, "mean_frequency_cm-1": 239, "mean_frequency_by_element_cm-1": {"Cd": 98, "Al": 327, "Se": 151, "S": 256}, "debye_temperature_of_the_mean_frequency_K": 458, "widest_gap_cm-1": 48, "branch_groups": [{"branches": 15, "range_cm-1": [0, 319], "kinetic_energy_percent": {"S": 45, "Cd": 20, "Se": 19, "Al": 16}}, {"branches": 6, "range_cm-1": [367, 492], "kinetic_energy_percent": {"Al": 60, "S": 38}}], "zero_point_energy_meV_per_atom": 44.4, "vibrational_free_energy_meV_per_atom": {"50 K": 44, "100 K": 40, "200 K": 25, "298 K": 0, "600 K": -118, "1000 K": -331}, "vibrational_entropy_J_per_K_mol_atoms": {"50 K": 3.4, "100 K": 9.6, "200 K": 20.4, "298 K": 28.6, "600 K": 44.8, "1000 K": 57.2}, "isochoric_heat_capacity_J_per_K_mol_atoms": {"50 K": 6.0, "100 K": 12.1, "200 K": 19.0, "298 K": 21.8, "600 K": 24.1, "1000 K": 24.6}, "isochoric_specific_heat_at_298_K_J_per_g_K": 0.447, "mean_on_site_force_constant_N_per_m": {"Cd": 92, "Al": 200, "Se": 141, "S": 151}, "rms_displacement_along_one_axis_at_298_K_Å": {"Cd": 0.122, "Al": 0.1, "Se": 0.104, "S": 0.106}, "rms_displacement_along_one_axis_at_0_K_Å": {"Cd": 0.046, "Al": 0.052, "Se": 0.044, "S": 0.054}, "rms_displacement_by_axis_at_298_K_Å": {"Cd": {"a": 0.117, "b": 0.114, "c": 0.126}, "Al": {"a": 0.101, "b": 0.101, "c": 0.097}, "Se": {"a": 0.104, "b": 0.103, "c": 0.114}, "S": {"a": 0.105, "b": 0.105, "c": 0.101}}}, "ground_state": {"method": "r²SCAN", "program": "dft", "energy_above_hull_meV_per_atom": 3, "magnetic_order": "none"}, "notes_on_the_results": {"notes": ["For the interpolation, each force constant, apart from the dipoles' part, which is summed by Ewald's method, is shared among its pair's periodic images, with weights that fall as the seventh power of their distance, and the shares are then adjusted to meet Born and Huang's conditions of rotational invariance and zero stress. That leaves the modes at the superlattice's own wavevectors as they were calculated.", "The zone's boundary is listed only where a wave doubles the cell. The softest mode there has 52% of its kinetic energy on Cd, 23% on Se and 16% on S. Cd moves furthest.", "The dispersion's lines are in the reciprocal axes of the conventional cell, and run from Γ up to the wave that doubles the primitive cell. A point with * is interpolated, which is least sure for the lowest branches, and can make a real mode imaginary, or an imaginary one real. At ζ = 0 the longitudinal modes have their shift for that direction."]}, "run_times": {"this_property": ["r²SCAN single point, 190 runs: from 23 s (7 atoms, 128 k-points) to 67 s (14 atoms, 4×4×4 k-mesh) on 4 vCPUs (Intel Xeon), summing to 2.3 h.", "r²SCAN DFPT permittivity and Born charges with their ground state (7 atoms, 4×4×4 k-mesh, further k-points of its own for the field's response): 17 s on 16 vCPUs (AMD EPYC).", "phonopy, phonon spectrum and thermal properties from given force constants (7 atoms): 2 s on 4 vCPUs (Intel Xeon).", "phonopy, phonon spectrum and thermal properties from given force constants (7 atoms): 16 s on 1 vCPU (Intel Xeon).", "phonopy, phonon density of states from given force constants (7 atoms): 6 s on 1 vCPU (Intel Xeon).", "phonopy, phonon dispersion from given force constants (7 atoms): 1 s on 1 vCPU (Intel Xeon).", "Together these used 9.3 vCPU-hours."]}}